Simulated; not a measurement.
{"formula": "C4H12CuN8", "space_group": "P-1", "property": "relaxed structure and formation energy", "method": {"name": "r²SCAN+rVV10", "program": "dft", "known_error": "On molecular and organic crystals with hydrogen in our tests, none with a Hubbard U, it put 14 formation energies 0.1 eV per atom below their measured enthalpies, and made volumes 5% too small, on average. Its competing phases and elements may have used any of our builds. Put on one zero, their energies agreed within 0.13 meV per atom in nine of ten, but about one magnetic run in fifty ended in another state."}, "notes": ["The hull is built from a list of measured and predicted phases of these elements, in the same method. Most of those were relaxed by a learned potential and then loosely by DFT, which in a few left the potential's cell as it was.", "In our tests the cohesive energies of 22 transition metals missed by 0.4 eV per atom on average, and a compound carries its elements' errors in proportion.", "The formation energy leaves out zero-point energy, which matters with so much hydrogen, and in our tests those of compounds rich in N–H bonds lay 0.06 to 0.19 eV per atom below their measured enthalpies.", "The cohesive energy is relative to free atoms, and not to free molecules.", "An organic compound can lie far above the hull and still keep, since its bonds change only over high barriers.", "The groups are judged by their atoms' distances, and leave out bonds to metals.", "A label such as C1 counts that element's sites, in the structure's order.", "The formation energy is relative to fcc Cu, graphite, N₂ molecules and H₂ molecules.", "Our list of phases has no other structure of this formula, so none was compared.", "r²SCAN makes azides too stable beside N₂. In our tests without dispersion, 11 metal azides all came out below their measured formation enthalpies (Gray and Waddington, 1956, Proc. R. Soc. Lond. A 235, 106), by 0.5 to 1.1 eV for each N₃ group. So an azide can seem stable though the real one would release energy by giving off N₂.", "Its gap is called direct or indirect in the zone of the magnetic cell, which is twice as large as the crystal's primitive cell and folds its bands.", "Without a U, the gap in r²SCAN+rVV10 of a compound with moments on an open d shell can be several times too narrow.", "r²SCAN+rVV10 can choose the wrong magnetic order, or give one to a crystal that really has none."], "caution": "Some of these results are doubtful; see the notes after them.", "values": {"formation_energy_eV_per_atom": 0.007, "energy_above_hull_meV_per_atom": 261, "cohesive_energy_eV_per_atom": 4.05, "band_gap_eV": 1.29, "gap_is_direct": true, "least_direct_gap_eV": 1.29, "density_g_per_cm3": 1.81, "volume_Å3_per_atom": 8.65, "magnetic_order": "antiferromagnetic", "kind_of_order_is_decided_in_this_method": true, "net_moment_μB_per_formula_unit": 0.0, "covalent_groups_of_non_metals_per_formula_unit": {"C4H12N2": 1, "N3": 2}, "dimensions_of_bonding": 0, "is_polar": false, "nearest_neighbours_Å": {"N–H": 1.02, "C–H": 1.09, "N–N": 1.16, "Cu–N": 2.0}, "neighbours": {"Cu": "6 N (4 at 2.00 to 2.06 and 2 at 2.42 to 2.62 Å) [2 more N at 2.84 Å]", "C1 and C2": "2 H at 1.09 to 1.10 Å (107 to 109° apart), 1 N at 1.47 to 1.48 Å and 1 C at 1.52 Å (N–C–C 111 to 113°)", "C3": "2 H at 1.09 Å (106° apart) and 2 C at 1.52 Å (C–C–C 113°)", "C4": "3 H (2 at 1.09 and 1 at 1.10 Å) and 1 N at 1.47 Å", "N1": "1 N at 1.19 Å and 1 Cu at 2.03 Å (N–N–Cu 121°)", "N2": "1 N at 1.19 Å and 2 Cu at 2.01 and 2.42 Å", "N3 and N6": "2 N at 1.16 to 1.19 Å (177 to 178° apart)", "N4": "2 H at 1.02 Å (107° apart), 1 C at 1.47 Å and 1 Cu at 2.00 Å (C–N–Cu 120°)", "N5": "1 H at 1.03 Å, 2 C at 1.47 and 1.48 Å (C–N–C 111°) and 1 Cu at 2.06 Å", "N7": "1 N at 1.16 Å", "N8": "1 N at 1.16 Å and 1 Cu at 2.62 Å (N–N–Cu 126°)", "H1, H2, H3, H5, H6, H9, H10, H11 and H12": "1 C at 1.09 to 1.10 Å", "H4 and H8": "1 N at 1.02 to 1.03 Å, facing 1 N at 2.03 to 2.08 Å (N–H···N 160 to 161°)", "H7": "1 N at 1.02 Å, facing 1 N at 2.41 Å (N–H···N 133°)"}, "shortest_distances_of_other_pairs_Å": {"Cu–Cu": 3.23}, "lowest_mixture_of_other_formulas": [{"formula": "C3H6N6", "space_group": "P2_1/c", "share_of_atoms": 0.6, "formation_energy_eV_per_atom": -0.23}, {"formula": "NH3", "space_group": "P2_13", "share_of_atoms": 0.32, "formation_energy_eV_per_atom": -0.365, "structure_is_from": "the Materials Project"}, {"formula": "C", "share_of_atoms": 0.04}, {"formula": "Cu", "share_of_atoms": 0.04}], "energy_above_that_mixture_meV_per_atom": 261}, "measured": ["The calculation began from the structure of COD 7031596 (Bhowmik et al., Dalton transactions, 2014, doi:10.1039/c4dt00328d).", "Measured: volume 9.36 Å³/atom (293 K, diffraction)."], "structure": {"cell": {"a": 6.665, "b": 7.089, "c": 9.967, "alpha": 109.15, "beta": 93.19, "gamma": 101.29}, "sites": [["Cu", "2i", 0.1898, 0.1986, 0.0607], ["C", "2i", 0.1341, 0.2347, 0.363], ["C", "2i", 0.1409, 0.5615, 0.3101], ["C", "2i", 0.2189, 0.4651, 0.4116], ["C", "2i", 0.4426, 0.118, 0.2845], ["N", "2i", 0.1098, 0.2628, 0.8835], ["N", "2i", 0.1769, 0.9084, 0.9346], ["N", "2i", 0.2241, 0.2619, 0.7955], ["N", "2i", 0.2256, 0.4974, 0.1734], ["N", "2i", 0.229, 0.1209, 0.2403], ["N", "2i", 0.2997, 0.8141, 0.9527], ["N", "2i", 0.3301, 0.2638, 0.7073], ["N", "2i", 0.4175, 0.7184, 0.9656], ["H", "2i", 0.0273, 0.4851, 0.7126], ["H", "2i", 0.032, 0.8027, 0.6712], ["H", "2i", 0.1614, 0.1805, 0.4522], ["H", "2i", 0.1409, 0.9738, 0.2019], ["H", "2i", 0.1752, 0.5351, 0.5174], ["H", "2i", 0.1823, 0.7294, 0.3594], ["H", "2i", 0.1624, 0.5558, 0.105], ["H", "2i", 0.3811, 0.5597, 0.1905], ["H", "2i", 0.3875, 0.5018, 0.4248], ["H", "2i", 0.453, 0.0821, 0.3832], ["H", "2i", 0.4562, 0.7328, 0.6974], ["H", "2i", 0.4953, 0.0028, 0.2012]], "relaxed_in": "r²SCAN+rVV10", "before_relaxation": {"source": "a measured one from the Crystallography Open Database", "space_group": "P-1", "cell": {"a": 6.745, "b": 7.383, "c": 9.941, "alpha": 103.34, "beta": 95.14, "gamma": 100.98}, "sites": [["Cu", "2i", 0.1905, 0.1896, 0.0617], ["C", "2i", 0.1299, 0.1909, 0.3559], ["C", "2i", 0.1397, 0.509, 0.2995], ["C", "2i", 0.2091, 0.4031, 0.4018], ["C", "2i", 0.4367, 0.0853, 0.2866], ["N", "2i", 0.1137, 0.2707, 0.8861], ["N", "2i", 0.1779, 0.9249, 0.9441], ["N", "2i", 0.2257, 0.2826, 0.8012], ["N", "2i", 0.2259, 0.4618, 0.1691], ["N", "2i", 0.227, 0.0964, 0.2389], ["N", "2i", 0.2965, 0.8261, 0.9574], ["N", "2i", 0.3288, 0.2959, 0.7155], ["N", "2i", 0.409, 0.7284, 0.9665], ["H", "2i", 0.008, 0.5238, 0.7205], ["H", "2i", 0.0162, 0.8358, 0.6728], ["H", "2i", 0.1534, 0.137, 0.4346], ["H", "2i", 0.155, 0.986, 0.204], ["H", "2i", 0.165, 0.4514, 0.4908], ["H", "2i", 0.1814, 0.6452, 0.3411], ["H", "2i", 0.188, 0.51, 0.111], ["H", "2i", 0.354, 0.497, 0.183], ["H", "2i", 0.357, 0.4297, 0.416], ["H", "2i", 0.4341, 0.014, 0.3561], ["H", "2i", 0.4822, 0.7883, 0.6741], ["H", "2i", 0.4947, 0.023, 0.2088]]}}, "notes_on_the_results": {"notes": ["DFT reaches this structure both by itself and after a learned potential has taken the relaxation's first steps. No distortion of lower symmetry was looked for, except any that an order of spins or orbitals brings, so the crystal may be unstable against one.", "Some of its opposed spins lie within one molecule or ion, so they may only be paired there, with no long-range order.", "The crystal's relaxation moved far from the starting structure.", "Its volume ends 8% smaller than in the measured structure from which it began. The calculation leaves out thermal and zero-point expansion.", "Through its 6 N, Cu shares an edge with 1 Cu. That count leaves out C.", "The strongest bonds, judged by their lengths, form separate Cu₂C₈N₁₆H₂₄ groups, and the shortest contact between those is H–H at 2.07 Å. Between atoms other than H it is Cu–N at 2.62 Å."]}, "run_times": {"relaxation_and_ground_state": ["The learned potential PET-MAD, first guess at the structure, which DFT may not use (50 atoms): 34 s on 4 vCPUs (AMD EPYC).", "r²SCAN+rVV10 single point, 31 runs: from 6 s (50 atoms, 18 k-points, light settings) to 37 s (50 atoms, 72 k-points, spin-polarised, light settings) on 16 vCPUs (AMD EPYC), summing to 7.6 min.", "r²SCAN+rVV10 relaxation, 9 runs (spin-polarised): from 15 s (50 atoms, 24 k-points, 2 steps) to 1.9 min (50 atoms, 24 k-points, 15 steps) on 16 vCPUs (AMD EPYC), summing to 6.4 min.", "r²SCAN+rVV10 single point with band energies, 2 runs (100 atoms, 60 k-points, spin-polarised): 85 s (bands at 37 k-points) and 99 s (bands at 22 k-points) on 16 vCPUs (AMD EPYC).", "Together these used 4.6 vCPU-hours."]}}